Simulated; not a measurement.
{"formula": "Na2NpBr6", "space_group": "P4_2/mnm", "property": "Bader charges", "method": {"name": "r²SCAN+U (U = 1 eV on Np), with Bader's analysis of the density", "program": "our DFT code", "known_error": "In our tests on over 100 crystals, our DFT code's and VASP's mean charges of an element differed by 0.01 e in the median, and by about 0.3 e at most, in perchlorates, where our DFT code's match a calculation with all the electrons."}, "notes": ["A Bader charge is not an oxidation state: in a salt it's usually smaller, and in an alloy it also counts how the atoms share the space.", "Our own script averages the atoms' charges, and gives any maximum of the density on a bond between two like atoms of a non-metal or metalloid to those atoms.", "The values leave out spin–orbit coupling.", "The remaining notes are on the crystal's structure and ground state.", "The ground state's moments on neptunium are the spins alone, without the orbital moments that spin–orbit coupling brings. The real moments on neptunium, and their order, may be quite different, or they may vanish.", "r²SCAN+U can choose the wrong magnetic order, or give one to a crystal that really has none."], "caution": "The crystal's structure or ground state is in some doubt; see the notes after the results.", "values": {"mean_charges_e": {"Na": 0.88, "Np": 2.2, "Br": -0.66}, "mean_basin_volumes_Å3": {"Na": 9.9, "Np": 19.6, "Br": 43.2}}, "structure": {"cell": {"a": 6.86, "c": 12.879}, "sites": [["Na", "4e", 0, 0, 0.3341], ["Np", "2a", 0, 0, 0], ["Br", "4f", 0.2866, 0.2866, 0], ["Br", "8j", 0.3047, 0.3047, 0.3425]], "relaxed_in": "r²SCAN+U (U = 1 eV on Np)", "starting_structure": "a calculated one from the Open Quantum Materials Database"}, "ground_state": {"method": "r²SCAN+U", "program": "our DFT code", "energy_above_hull_meV_per_atom": 0, "magnetic_order": "antiferromagnetic", "kind_of_order_is_decided_in_this_method": false}, "notes_on_the_results": {"notes": ["The remaining notes are on the crystal's structure and ground state.", "The magnetic order is undecided, since the lowest states are too close to rank with confidence."]}, "run_times": {"this_property": ["Our DFT code, r²SCAN+U single point with Bader charges (18 atoms, 64 k-points, spin-polarised): 62 s on 16 vCPUs (Intel Xeon)."]}}